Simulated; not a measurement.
{"formula": "Sr5(O2)(PO4)3", "space_group": "P6_3/m", "property": "magnetic moments under pressure", "method": {"name": "r²SCAN, from cells of slightly less and more volume with the shape and atoms relaxed, at 0 K", "program": "dft", "known_error": "In our tests of r²SCAN on three strongly magnetic metals, the net moment's fall with pressure was within 12% of the measured one in two of them, but three times too small in YFe₂, and in 29 crystals whose d ln m/d ln V was 1 or more, another meta-GGA found no magnetic order in half, and typically differed by a factor of two in the rest."}, "notes": ["The remaining notes are on the crystal's structure and ground state.", "r²SCAN can give a metal moments that are too large, or that the real one lacks, and can choose the wrong order."], "caution": "Some of these results are doubtful; see the notes after them.", "structure": {"cell": {"a": 9.777, "c": 7.273}, "sites": [["Sr", "4f", "1/3", "2/3", 0.0001], ["Sr", "6h", 0.0121, 0.2553, 0.25], ["P", "6h", 0.4026, 0.3694, 0.25], ["O", "4e", 0, 0, 0.0908], ["O", "6h", 0.1477, 0.6673, 0.25], ["O", "6h", 0.5344, 0.1196, 0.25], ["O", "12i", 0.0866, 0.3492, 0.5782]], "relaxed_in": "r²SCAN", "starting_structure": "a calculated one from the Alexandria database"}, "values": {"log_moment_slope_with_log_volume": null, "hydrostatic_bulk_modulus_GPa": 82.0}, "ground_state": {"method": "r²SCAN", "program": "dft", "energy_above_hull_meV_per_atom": 0, "magnetic_order": "antiferromagnetic"}, "notes_on_the_results": {"notes": ["With 2% less and more volume (steps of 0.02 in ln V), and the shape and atoms relaxed, in the same magnetic order, the pressure changes by +1.73 and −1.55 GPa, which is a bulk modulus of 82.0 GPa. Each 1% of volume changes a by 0.39% and c by 0.22%.", "The moments are too weak for a slope, at 0.048 μB per atom. From the squeezed cell to the stretched one, the integral of the spin density's size is 0.048, 0.048 and 0.048 μB per atom.", "Its elastic constants didn't settle whether the structure is mechanically stable, and these results are for it with its symmetry kept.", "The remaining notes are on the crystal's structure and ground state.", "The crystal's O₂ or O₃ groups have unpaired electrons, which r²SCAN spreads into a band. The superoxides of K, Rb and Cs are really insulators (Kováčik et al., 2012, arXiv:1206.1423), and this crystal may well be one too."]}, "run_times": {"this_property": ["r²SCAN relaxation in a fixed cell, 9 runs (88 atoms, 36 k-points, spin-polarised): from 2.3 min (4 steps) to 6.5 min (5 steps) on 16 vCPUs (AMD EPYC), summing to 32 min."]}}